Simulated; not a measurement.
{"formula": "La2Ni4Sb3As", "space_group": "P-4m2", "property": "Mössbauer parameters", "of": {"nucleus": "121Sb"}, "method": {"name": "r²SCAN", "program": "dft", "known_error": "In our tests its isomer shifts missed 16 measured ones by 0.5 mm/s on average, and its quadrupole couplings missed 83 measured ones of various elements, three of them Sb's, by 10% in the median."}, "notes": ["The parameters are for atoms at rest. Velocities are for the γ ray of 37.13 keV. The coupling is eQVzz, for the ground level's tabulated quadrupole moment Q of −543 mb (Stone, IAEA, INDC(NDS)-0833, 2021). A site's number counts its element's sites in the structure's order.", "The isomer shift is against InSb, from the density at the nucleus by a straight line that is fitted to the measured shifts of 16 sites. In our tests that line put InSb itself at +0.47 mm/s, and not at zero. How well it ranks similar crystals hasn't been tested.", "Spin–orbit coupling is left out, which can move the gradients at and beside Sb. In our tests it moved some heavy elements' by next to nothing, and Bi's in Bi₂Se₃ by over half."], "values": {"sites": {"Sb1": {"isomer_shift_mm_per_s": 0.61, "quadrupole_coupling_mm_per_s": 7.54, "Vzz_1e21_V_per_m2": -17.2, "asymmetry": 0, "Vzz_axis": "along c"}, "Sb2": {"isomer_shift_mm_per_s": 2.17, "quadrupole_coupling_mm_per_s": -1.06, "Vzz_1e21_V_per_m2": 2.42, "asymmetry": 0.05, "Vzz_axis": "along c (towards a neighbouring Ni)"}}, "mean_isomer_shift_mm_per_s": 1.65}, "structure": {"cell": {"a": 4.451, "c": 9.843}, "sites": [["La", "2g", 0, 0.5, 0.249], ["Ni", "1a", 0, 0, 0], ["Ni", "1b", 0.5, 0.5, 0], ["Ni", "2g", 0, 0.5, 0.6119], ["Sb", "1c", 0.5, 0.5, 0.5], ["Sb", "2g", 0, 0.5, 0.8713], ["As", "1d", 0, 0, 0.5]], "relaxed_in": "r²SCAN", "starting_structure": "a calculated one from the Alexandria database"}, "ground_state": {"method": "r²SCAN", "program": "dft", "energy_above_hull_meV_per_atom": 18, "magnetic_order": "none"}, "notes_on_the_results": {"notes": ["By Löwdin's projections, Sb1's valence shell holds 1.59 s and 3.50 p electrons, of which the p orbital along the axis of Vzz holds 1.30 electrons, and the two across it 1.10 each on average; Sb2's valence shell holds 1.54 s and 3.77 p electrons, of which the p orbital along the axis of Vzz holds 1.25 electrons, and the two across it 1.26 each on average. These counts move charge from anions to cations, so they compare only between sites with like neighbours, and to about 0.03 electron. In our tests an imbalance of under 0.2 electron followed the gradient poorly. In a few test crystals an s electron was worth about −19 mm/s of shift, and a p electron +1."]}, "run_times": {"this_property": ["r²SCAN single point with electric field gradients (10 atoms, 1,944 k-points): 40 s on 16 vCPUs (AMD EPYC).", "r²SCAN single point with electric field gradients (10 atoms, 968 k-points): 87 s on 4 vCPUs (AMD EPYC).", "r²SCAN single point (10 atoms, 486 k-points): 72 s on 4 vCPUs (AMD EPYC).", "Together these used 21 vCPU-minutes."]}}